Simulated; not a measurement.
{"formula": "La3Se2S", "space_group": "I4/mmm", "property": "electric field gradients and quadrupole couplings", "method": {"name": "r²SCAN+rVV10", "program": "dft", "known_error": "In our tests on 74 crystals, 83 quadrupole couplings of various elements lay typically 10% from the measured ones, and within 25% four times in five, though small ones can be far off."}, "notes": ["The gradients are for atoms at rest. Vzz is the tensor's principal value of largest size. A coupling is the size of eQVzz/h, for the isotope's tabulated quadrupole moment Q (Stone, IAEA, INDC(NDS)-0833, 2021). A site's number counts its element's sites in the structure's order."], "caution": "Some of these results are doubtful; see the notes after them.", "structure": {"cell": {"a": 4.252, "c": 18.021}, "sites": [["La", "2a", 0, 0, 0], ["La", "4e", 0, 0, 0.3383], ["Se", "4e", 0, 0, 0.1683], ["S", "2b", 0, 0, 0.5]], "relaxed_in": "r²SCAN+rVV10", "starting_structure": "a calculated one from the Alexandria database"}, "values": {"sites": {"La1": {"Vzz_1e21_V_per_m2": -1.47, "asymmetry": 0.0, "Vzz_axis": "along c (towards a neighbouring Se)", "isotope": "139La", "quadrupole_coupling_size_MHz": 7.33, "highest_NQR_line_MHz": 1.57}, "La2": {"Vzz_1e21_V_per_m2": 0.38, "asymmetry": 0.0, "Vzz_axis": "along c (along its bonds to S and Se)", "isotope": "139La", "quadrupole_coupling_size_MHz": 1.88, "highest_NQR_line_MHz": 0.403}, "Se": {"Vzz_1e21_V_per_m2": 0.98, "asymmetry": 0.0}, "S": {"Vzz_1e21_V_per_m2": -1.15, "asymmetry": 0.0, "isotope": "33S", "quadrupole_coupling_size_MHz": 1.93, "highest_NQR_line_MHz": 0.965}}}, "ground_state": {"method": "r²SCAN+rVV10", "program": "dft", "energy_above_hull_meV_per_atom": 12, "magnetic_order": "none"}, "notes_on_the_results": {"notes": ["At Se and S, a coarser mesh of k-points may change the gradient by up to a quarter, or by 0.04 × 10²¹ V/m² where it is small.", "The remaining notes are on the crystal's structure and ground state.", "Another structure of this formula, one from OQMD in space group P-3m1, lies 9 meV per atom below the crystal."]}, "run_times": {"this_property": ["r²SCAN+rVV10 single point with electric field gradients (6 atoms, 2,352 k-points): 21 s on 16 vCPUs (Intel Xeon).", "r²SCAN+rVV10 single point with electric field gradients (6 atoms, 1,125 k-points): 27 s on 4 vCPUs (Intel Xeon).", "Together these used 7.4 vCPU-minutes."]}}